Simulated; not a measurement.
{"formula": "Mn6Rh5Pt", "space_group": "Immm", "property": "plasma frequency and Fermi velocity", "method": {"name": "r²SCAN", "program": "The DFT code and BoltzTraP2 26.3.1", "known_error": "In our tests on 28 metals, its plasma frequencies missed the measured ones by 13% in the median and were mostly too high, most of all in the magnets Fe and FeSn, at 1.7 and 2.6 times the measured."}, "notes": ["BoltzTraP2 interpolated the bands from 14012 irreducible k-points. The sums over the Fermi surface are at 300 K, without spin–orbit coupling. The plasma frequency is Drude's, unscreened. All electrons are taken to have one mean free path λ, which isn't calculated. Correlations that make electrons heavier are left out.", "These are the figures of the magnetic order that is given, and can change much with that order.", "The remaining notes are on the crystal's structure and ground state.", "r²SCAN can give a metal moments that are too large, or that the real one lacks, and can choose the wrong order.", "r²SCAN's large moments on Mn made several metals' volumes over 5% too large in our tests."], "caution": "The crystal's structure or ground state is in some doubt; see the notes after the results.", "structure": {"cell": {"a": 4.262, "b": 6.206, "c": 12.854}, "sites": [["Mn", "4g", 0, 0.2453, 0], ["Mn", "8l", 0, 0.2523, 0.3325], ["Rh", "2b", 0, 0.5, 0.5], ["Rh", "4i", 0, 0, 0.1687], ["Rh", "4j", 0.5, 0, 0.3333], ["Pt", "2c", 0.5, 0.5, 0]], "relaxed_in": "r²SCAN", "starting_structure": "a calculated one from the Alexandria database"}, "values": {"plasma_frequency_eV": 3.66, "rms_fermi_velocity_1e5_m_per_s": 3.77, "resistivity_times_mean_free_path_1e-16_ohm_m2": 15.6, "lowest_plasma_frequency_eV": 2.38, "highest_plasma_frequency_eV": 4.41, "resistivity_times_mean_free_path_along_best_axis_1e-16_ohm_m2": 10.4, "resistivity_times_mean_free_path_along_worst_axis_1e-16_ohm_m2": 31.4}, "ground_state": {"method": "r²SCAN", "program": "dft", "energy_above_hull_meV_per_atom": 10, "magnetic_order": "antiferromagnetic", "kind_of_order_is_decided_in_this_method": false}, "notes_on_the_results": {"notes": ["The plasma frequency is 4.41 eV along b, 3.89 along a and 2.38 along c, with a root mean square of 3.66. On their own k-mesh, these sums have 0.51 states per eV and atom at the Fermi level.", "The resistivity times λ is 10.4 × 10⁻¹⁶ Ω m² along b, 15.7 along a and 31.4 along c, with a harmonic mean of 15.6.", "The remaining notes are on the crystal's structure and ground state.", "The magnetic order is undecided, since the lowest states are too close to rank with confidence.", "Against the structure on which the magnetic orders were first compared, the lowest one's relaxation strains the crystal by up to 2.1%."]}, "run_times": {"this_property": ["r²SCAN single point with band energies, 109 runs (24 atoms, 270 k-points, spin-polarised): from 46 s (bands at 184 k-points) to 8.0 min (bands at 233 k-points) on 16 vCPUs, summing to 3.2 h.", "BoltzTraP2, band interpolation and Boltzmann transport, 5 runs (24 atoms, 24 bands): from 5 s (50 irreducible k-points) to 38 s (1,881 irreducible k-points) on 4 vCPUs (AMD EPYC), summing to 64 s.", "BoltzTraP2, band interpolation and Boltzmann transport, 2 runs (24 atoms, 24 bands): 89 s (5,126 irreducible k-points) and 15 min (14,012 irreducible k-points) on 32 vCPUs (AMD EPYC).", "Together these used 60 vCPU-hours."]}}